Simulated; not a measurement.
{"formula": "Cu2CdSiSeS3", "space_group": "Cm", "property": "self-trapping of a carrier as a small polaron", "of": {"carrier": "electron"}, "method": {"name": "r²SCAN supercell at one k-point, searched from several distortions in PBEsol, with the carrier's self-interaction avoided by taking its energy from an orbital of the distorted, neutral cell and its forces from a run with a twentieth of it, and corrected for the cell's size", "program": "VASP 6.6.1, with our DFT code for the permittivities, and pydefect 0.10.1 for the correction", "known_error": "In 34 cases in oxides and halides, of which only three were free holes, it agreed with measurement on whether a carrier traps itself."}, "notes": ["A starting distortion around a single atom was calculated for Cd, Si and Cu, and for no other element.", "Only a few of the crystal's bonds and sites were distorted, so a trap elsewhere isn't ruled out.", "The remaining notes are on the crystal's structure and ground state.", "r²SCAN puts Cu's and Ag's filled d levels too high, so such a compound's gap is typically 0.6 to 1.1 eV too narrow, and can close."], "values": {"trapping_energy_eV": 0.0}, "structure": {"cell": {"a": 7.823, "b": 7.805, "c": 6.473, "beta": 126.49}, "sites": [["Cu", "4b", 0, 0.2357, 0], ["Cd", "2a", 0.4908, 0, 0.4784], ["Si", "2a", 0.9813, 0, 0.4806], ["Se", "2a", 0.3443, 0, 0.7537], ["S", "2a", 0.8945, 0, 0.7394], ["S", "4b", 0.3595, 0.2823, 0.2265]], "relaxed_in": "r²SCAN", "starting_structure": "a calculated one from the Open Quantum Materials Database"}, "ground_state": {"method": "r²SCAN", "program": "our DFT code", "energy_above_hull_meV_per_atom": 14, "magnetic_order": "none"}, "notes_on_the_results": {"notes": ["The supercell has 48 atoms, and its images lie 10.1 Å apart. In that cell, at one mean-value k-point, away from Γ, VASP relaxed three starting distortions with PBEsol, in which none bound the electron, and then the likeliest that hadn't stayed localised with r²SCAN. In r²SCAN, at that k-point, the undistorted cell's lowest empty orbital is 37% on S, 30% on Cd, 13% on Cu, 13% on Si and 8% on Se, counting only what lies within spheres about the atoms, which would miss much of it if it is s-like.", "No self-trapped electron was found. Held on and around one Si (one with 3 S and 1 Se neighbours), it costs 0.9 eV more than a free one in PBEsol. From the likeliest other starting structure it spread too far to count as localised in both functionals, even when the forces that it exerts on the atoms were artificially increased. So the trapping energy is given as 0. A large polaron, wider than the cell, isn't ruled out."]}, "run_times": {"this_property": ["Our DFT code, r²SCAN single point (8 atoms, 60 k-points): 7 s on 4 vCPUs (AMD EPYC 9R45).", "Our DFT code, r²SCAN DFPT Γ-point phonons, permittivity and Born charges with their ground state (8 atoms, 128 k-points, further k-points of its own for the field's response): 3.9 min on 16 vCPUs (Intel Xeon).", "pydefect, finite-size charge corrections, 2 runs: 2 to 3 s each on 4 vCPUs (AMD EPYC)."]}}